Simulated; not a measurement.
{"compound": "W(C20H30Si)H2", "formula": "C20H32SiW", "g_per_mol": 484.4, "ligands_with_charges_guessed_from_their_bond_lengths": {"C20H30Si": "Cc1c(C)c(C)[c-]([Si](C)(C)[c-]2c(C)c(C)c(C)c2C)c1C, bound by 10 C", "H": "[H-], bound by 1 H"}, "crystal": "The start is a measured structure (at 218 K, David G. Churchill et al., 2003, doi:10.1021/ja027670k; COD 4113428). As it's used here, it's in P-1 and is made of molecules, with 4 C20H32SiW in a primitive cell.", "method": "Plane-wave PAW DFT in VASP 6.6.1, at 520 eV, without spin–orbit coupling. rev-vdW-DF2 relaxed the crystal, with its cell and in its starting symmetry unless a mode at Γ proved clearly unstable, and the free molecule. r²SCAN-D4, r²SCAN+rVV10 and, in all but the dearest crystals, PBE0-D4 are single points on those structures. The compound is taken to stay this crystal and to evaporate whole: melting, other crystal forms, the loss of a ligand and decomposition weren't calculated, so a value doesn't show that it can be sublimed. Each molecule is in a cube that keeps it over 9 Å from its images, with a dipole correction. The crystal's k-mesh is 2×2×1 for its energies, in a primitive cell of 10.2×13.0×15.2 Å, and repeats over at least 10.5 Å for its relaxation. PBE0's exact exchange is cut off at 7 Å in both phases. No larger or smaller molecule was tried in the vapour. Its vibrations weren't calculated, so it has no vapour pressure, and the crystal's stability is untested.", "known_errors": ["In a check against measurements, rev-vdW-DF2 met our marks for enthalpies and temperatures, but missed our mark for changes between like compounds. They're mostly halides, carbonyls, cyclopentadienyls and β-diketonates, with no amide or alkoxide. Some vibrations, single points and gases' shapes were redone after its first scores.", "On 69 measured crystals the enthalpy's mean error was 13% in rev-vdW-DF2, 13% in r²SCAN-D4, 19% in r²SCAN+rVV10 and 11% in PBE0-D4, with biases of +8%, +3%, +17% and +3%. Part of that is the measurements', as two of one compound differ by 13% on average, in the 39 that have several. In rev-vdW-DF2 the change between 92 like pairs was off by 14 kJ/mol (81% of its mean size), with the right sign in 40 of the 53 changes of 10 kJ/mol or more.", "On 29, the kelvins at which a measured pressure is reached were off by 8%, 12%, 8% and 12%, in that order of methods, and the pressures by a mean 1.0, 1.6, 1.0 and 1.7 powers of ten. For the 16 metal-organics, hypothetical packings included, log10 of the calculated pressure over the measured one averaged +1.2, +1.9, +0.1 and +2.4, and 9 M(acac)3's entropies of sublimation were 12 to 20% too high, which r²SCAN+rVV10's high enthalpies offset.", "Hypothetical packings were off by 24% in 25 enthalpies and 15% in 6 temperatures, in rev-vdW-DF2. The worst temperature, ZrBr4's, was off by -44%.", "A second DFT program, our DFT code, repeated 44 early crystals' static energies on the same structures. It differed by a mean 1.5% in r²SCAN+rVV10, but was always lower in rev-vdW-DF2: by 4 to 7% for compounds with carbon, and by up to 18% for halides.", "In small crystals, 680 eV (six tested) or finer grids (five) moved the static energies by 0.6% at most. Another 3 Å on the least vacuum and the mesh's least repeat (eleven) moved them by up to 0.3%, or 2% in SbI3. A larger cell for the vibrations moved six crystals' entropies by up to 1.6%, and their lowest optical modes by up to 7%, but in 39 whose first cell had forces of over 0.04 eV/Å it moved the entropy by up to 6%, and in 17 of those a low mode by 10 to 58%. ", "For a random 30 early molecules of over 35 atoms, a longer search of the gas's shapes, from another seed, gained at most 0.6 kJ/mol (0.3% of the static energy). "], "spin": {"net_unpaired_electrons": "0", "about": "No other spin of the crystal's own molecule was calculated."}, "sublimation": [{"change": "W(C20H30Si)H2, crystal → W(C20H30Si)H2, gas", "static_energy_kJ_per_mol": {"rev-vdW-DF2": 134.0, "r²SCAN-D4": 117.4, "r²SCAN+rVV10": 135.8, "PBE0-D4": 116.4, "range": "19.4 kJ/mol, 15% of their mean size"}, "enthalpy_at_298_K_kJ_per_mol_guessed_as_2RT_less": {"rev-vdW-DF2": 129.1, "r²SCAN-D4": 112.4, "r²SCAN+rVV10": 130.8, "PBE0-D4": 111.4, "range": "19.4 kJ/mol, 16% of their mean size"}}], "parts_of_the_first_static_energy_kJ_per_mol": {"parting_the_rigid_molecules_in_rev-vdW-DF2": 137.0, "their_relaxing_in_the_gas_in_rev-vdW-DF2": -3.0, "the_D4_term_of_r²SCAN-D4": 82.2, "the_D4_term_of_PBE0-D4": 130.1}, "in_rev-vdW-DF2": {"mean_bonds_Å": {"measured": {"W–C": 2.294}, "relaxed_crystal": {"W–C": 2.295}, "gas": {"W–C": 2.297}}, "crystal": {"density_g_per_cm3": 1.732, "short_contacts_between_molecules_Å": {"H···H": 2.04, "C···H": 2.61, "C···C": 3.55}, "space_group": "P-1", "hall_symbol": "-P 1", "cell_Å_and_degrees": [10.213, 12.985, 15.204, 102.854, 105.957, 96.373], "fractional_sites": "W 0.3309 0.7428 0.5872; W 0.8363 0.7633 0.0894; Si 0.0774 0.6660 0.4143; Si 0.7591 0.8164 0.8999; C 0.6279 0.8483 0.5448; C 0.4774 0.0130 0.6456; C 0.4364 0.5462 0.6987; C 0.2741 0.7071 0.7957; C 0.4096 0.6756 0.3769; C 0.1533 0.9447 0.5448; C 0.2894 0.4738 0.4797; C 0.0245 0.7415 0.6409; C 0.0492 0.5575 0.3023; C 0.9064 0.7130 0.3924; C 0.4742 0.8384 0.5229; C 0.4053 0.9127 0.5684; C 0.3182 0.5908 0.6474; C 0.2462 0.6638 0.6912; C 0.3725 0.7546 0.4500; C 0.2574 0.8772 0.5259; C 0.2550 0.5631 0.5459; C 0.1356 0.6841 0.6187; C 0.2345 0.7780 0.4493; C 0.1371 0.6196 0.5265; C 0.6909 0.5068 0.0863; C 0.5523 0.6985 0.1657; C 0.1947 0.7829 0.1905; C 0.0530 0.9711 0.2767; C 0.7570 0.5407 0.9022; C 0.5272 0.8552 0.0382; C 0.0774 0.7203 0.9715; C 0.8462 0.0309 0.1121; C 0.7890 0.7458 0.7871; C 0.6714 0.9275 0.8654; C 0.6734 0.6034 0.0487; C 0.6125 0.6898 0.0857; C 0.0783 0.8268 0.1363; C 0.0158 0.9114 0.1745; C 0.7095 0.6224 0.9675; C 0.6075 0.7653 0.0290; C 0.0188 0.7949 0.0347; C 0.9155 0.9354 0.0978; C 0.6654 0.7234 0.9526; C 0.9183 0.8641 0.0086; H 0.6804 0.8874 0.6203; H 0.6674 0.8973 0.5036; H 0.6581 0.7692 0.5285; H 0.4117 0.0397 0.6895; H 0.5066 0.0788 0.6157; H 0.5732 0.9999 0.6930; H 0.4888 0.5979 0.7709; H 0.5140 0.5380 0.6610; H 0.3991 0.4657 0.7048; H 0.2073 0.6559 0.8214; H 0.2526 0.7890 0.8131; H 0.3824 0.7091 0.8357; H 0.4257 0.7125 0.3209; H 0.3291 0.6036 0.3417; H 0.5064 0.6497 0.4088; H 0.1951 0.0034 0.6148; H 0.0567 0.8972 0.5436; H 0.1254 0.9904 0.4911; H 0.4008 0.4712 0.5028; H 0.2621 0.4806 0.4065; H 0.2326 0.3952 0.4777; H 0.0686 0.8160 0.6981; H 0.9551 0.6899 0.6645; H 0.9594 0.7622 0.5792; H 0.1369 0.5179 0.2958; H 0.0153 0.5912 0.2408; H 0.9631 0.4951 0.2981; H 0.8256 0.6456 0.3868; H 0.8827 0.7322 0.3230; H 0.8990 0.7835 0.4449; H 0.3882 0.8317 0.6979; H 0.4969 0.7225 0.6317; H 0.7083 0.5274 0.1633; H 0.7802 0.4731 0.0735; H 0.5974 0.4434 0.0526; H 0.4414 0.6609 0.1386; H 0.5605 0.7829 0.2032; H 0.6052 0.6581 0.2179; H 0.2947 0.8233 0.1885; H 0.1848 0.6962 0.1599; H 0.1996 0.7956 0.2655; H 0.1045 0.9244 0.3237; H 0.9608 0.9905 0.2961; H 0.1242 0.0477 0.2913; H 0.8022 0.4829 0.9390; H 0.8363 0.5763 0.8761; H 0.6694 0.4949 0.8395; H 0.4155 0.8224 0.0202; H 0.5609 0.9083 0.1109; H 0.5369 0.9047 0.9897; H 0.1842 0.7565 0.9783; H 0.0170 0.7034 0.8963; H 0.0816 0.6430 0.9899; H 0.8110 0.0389 0.1753; H 0.7555 0.0258 0.0515; H 0.9184 0.1056 0.1219; H 0.8615 0.8011 0.7693; H 0.6889 0.7278 0.7299; H 0.8289 0.6706 0.7865; H 0.6407 0.9812 0.9197; H 0.5782 0.8915 0.8036; H 0.7444 0.9778 0.8434; H 0.8234 0.8049 0.2017; H 0.9176 0.6764 0.1461"}, "gas": {"W(C20H30Si)H2": {"search": "The learned potential OrbMol-v2 relaxed 24 shaken starts, with any groups turned, and no other isomer tried. DFT relaxed the shape that it has in the crystal's start, and the potential's lowest. They ended within 0.3 kJ/mol.", "ligand_atoms_at_bonding_distance": "W has 10 C and 2 H", "dipole_D": 0.76, "structure_Å": "W -0.536 0.170 -0.002; Si 2.339 -0.740 0.008; C -1.339 2.289 -2.674; C -2.315 -0.716 -2.884; C -1.500 1.923 2.871; C -2.428 -1.097 2.662; C 1.590 2.352 -1.624; C -0.019 -2.615 -1.948; C 1.476 2.154 1.953; C -0.061 -2.835 1.629; C 3.913 0.289 0.114; C 3.035 -2.487 -0.091; C -0.592 1.091 -2.177; C -1.028 -0.260 -2.272; C -0.705 0.808 2.266; C -1.125 -0.548 2.172; C 0.735 1.119 -1.622; C 0.010 -1.126 -1.773; C 0.645 0.919 1.775; C -0.052 -1.335 1.625; C 1.150 -0.274 -1.391; C 1.090 -0.435 1.398; H -2.426 2.139 -2.616; H -1.081 2.489 -3.730; H -1.093 3.186 -2.091; H -2.676 -1.645 -2.422; H -2.179 -0.904 -3.964; H -3.104 0.040 -2.770; H -2.579 1.758 2.751; H -1.257 2.889 2.409; H -1.287 2.000 3.953; H -2.338 -1.407 3.718; H -2.739 -1.974 2.078; H -3.231 -0.350 2.598; H 1.939 2.577 -2.649; H 2.483 2.239 -1.000; H 1.034 3.228 -1.260; H -1.044 -3.002 -1.846; H 0.602 -3.140 -1.216; H 0.348 -2.896 -2.953; H 0.862 3.060 1.845; H 2.291 2.225 1.225; H 1.933 2.175 2.960; H -1.019 -3.233 1.260; H 0.088 -3.218 2.656; H 0.737 -3.258 1.010; H 3.796 1.365 0.279; H 4.489 0.150 -0.815; H 4.522 -0.107 0.944; H 3.581 -2.704 0.842; H 3.767 -2.515 -0.917; H 2.322 -3.300 -0.259; H -2.146 -0.428 -0.072; H -1.510 1.585 0.060"}}}, "run_times": ["r²SCAN single point on a molecule, to choose its spin, in VASP (54 atoms): 98 s on 16 vCPUs (Intel Xeon).", "rev-vdW-DF2 relaxation of a crystal and its cell in VASP (216 atoms): 4,351 s on 32 vCPUs (Intel Xeon).", "single points on a crystal, up to r²SCAN+rVV10, in VASP (216 atoms): 1,363 s on 32 vCPUs (AMD EPYC).", "single points on a crystal, up to PBE0, in VASP (216 atoms): 3,836 s on 32 vCPUs (AMD EPYC).", "rev-vdW-DF2 single point on a molecule in its crystal's shape, in VASP, 2 runs (54 atoms): 152 to 290 s each on 16 vCPUs (AMD EPYC, Intel Xeon).", "a search of a molecule's shapes, with the learned potential OrbMol-v2 (54 atoms): 184 s on 8 vCPUs (Intel Xeon).", "rev-vdW-DF2 relaxation of a molecule in VASP, 2 runs (54 atoms): 1,137 to 1,423 s each on 16 vCPUs (AMD EPYC, Intel Xeon).", "single points on a molecule, up to r²SCAN+rVV10, in VASP (54 atoms): 500 s on 16 vCPUs (AMD EPYC).", "single points on a molecule, up to PBE0, in VASP (54 atoms): 226 s on 16 vCPUs (AMD EPYC)."]}